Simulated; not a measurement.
{"formula": "RhHf2N2", "space_group": "I4/mmm", "property": "phonon-limited electrical resistivity", "method": {"name": "Harmonic phonons and their coupling to the electrons by linear response in r²SCAN, without spin–orbit coupling, and then the Boltzmann equation, whose result our own script scales to the converged plasma energy", "program": "dft", "known_error": "In our tests it gave 0.35 to 1.6 times the measured resistivities of 37 compounds, and typically 0.85 times."}, "notes": ["The mesh of phonons stands for a supercell 12 Å wide. The electrons' smearing of 0.4 eV, with which the phonons were calculated, can hide a weak charge-density wave. For the sums over the Fermi surface, the phonons and their coupling were interpolated onto a much denser mesh.", "The resistivity that is given without an axis is the inverse of the conductivity's mean over directions, the mean free path is a mean too, and the plasma energy a root mean square.", "In our tests on 20 superconductors, λ in r²SCAN was typically 1.5 times the value inferred from experiment."], "caution": "Some of these results are doubtful; see the notes after them.", "values": {"resistivity_300K_microohm_cm": 16, "resistivity_by_axis_300K_microohm_cm": {"a": 12, "c": 79}, "resistivity_rise_300K_percent_per_K": 0.4, "resistivity_77K_microohm_cm": 2.3, "resistivity_of_8nm_wire_along_best_of_three_axes_300K_microohm_cm": 18, "current_weighted_mean_free_path_300K_nm": 8.8, "drude_lifetime_300K_fs": 11, "electronic_thermal_conductivity_by_wiedemann_franz_300K_W_per_m_K": 45, "plasma_energy_eV": 5.3, "plasma_energy_by_axis_eV": {"a": 6.3, "c": 2.3}, "root_mean_square_fermi_speed_1e6_m_per_s": 0.71, "states_of_both_spins_at_fermi_level_per_eV_per_atom": 0.26, "electron_phonon_coupling_lambda": 0.35, "transport_electron_phonon_coupling": 0.46, "phonon_energy_below_which_half_of_the_transport_coupling_lies_meV": 18, "phonon_energy_below_which_half_of_the_resistivity_at_77K_lies_meV": 14}, "structure": {"cell": {"a": 3.16, "c": 12.286}, "sites": [["Rh", "2a", 0, 0, 0], ["Hf", "4e", 0, 0, 0.3514], ["N", "4e", 0, 0, 0.1708]], "relaxed_in": "r²SCAN", "starting_structure": "a guess, made by putting other elements into another crystal's structure, and relaxing or resizing it with learned potentials"}, "ground_state": {"method": "r²SCAN", "program": "dft", "energy_above_hull_meV_per_atom": 0, "magnetic_order": "none"}, "notes_on_the_results": {"notes": ["In μΩ cm, the resistivity is 1207 times the transport coupling, λ_tr, over the square of the plasma energy in eV, times 0.89 for how fully 300 K excites the phonons, and times 0.92 for the rest: the current favours the states that scatter least, and the bands change within kT of the Fermi level. The rise with temperature and the value at 77 K are by Ziman's formula, which at 77 K lay 10 to 80% above the full Boltzmann equation in our tests.", "The wire is a square one along a, the best of three directions at right angles, whose walls scatter every electron diffusely. Wires in other directions may differ: in our two tests on cubic metals, they gave up to 7% more in NiAl, and about twice as much in ReO₃.", "The mean free path isn't scaled to the converged plasma energy, and its convergence with the mesh for the Fermi surface wasn't checked. With an eighth of the points on the mesh for the Fermi surface, the resistivity comes out 1% lower, and the wire's differs by 1%. The full mesh's density of states is within 3% of the converged one. The phonons' own mesh wasn't refined. The phonons were calculated directly at none of the wavevectors that would double the primitive cell, so an instability there could be missed."]}, "run_times": {"this_property": ["r²SCAN single point, 2 runs (5 atoms): 5 s (147 k-points) and 9 s (1,600 k-points) on 4 vCPUs (Intel Xeon).", "r²SCAN relaxation (5 atoms, 576 k-points, 5 steps): 12 s on 4 vCPUs (Intel Xeon).", "r²SCAN DFPT electron–phonon coupling with its ground state, Boltzmann resistivity and Eliashberg equations (5 atoms, 675 k-points, 25-point q-mesh, 12,800-point fine k- and q-mesh): 16 min on 60 vCPUs (Intel Xeon).", "Together these used 16 vCPU-hours."]}}